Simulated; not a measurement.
{"formula": "Zn2Cr3O8", "space_group": "P6_3mc", "property": "spontaneous polarisation and its reversal", "method": {"name": "r²SCAN+U (U = 1 eV on Cr), with a search for a non-polar structure from which the Berry phase could be followed, at 0 K", "program": "The DFT code, with our own scripts for that search", "known_error": "The error of these figures isn't known, since our tests against measurement counted no such run."}, "notes": ["References were sought only in the crystal's primitive cell. An antipolar order that needs a larger cell wasn't tried, and could lie far lower, even below the crystal.", "The remaining notes are on the crystal's structure and ground state.", "r²SCAN+U can choose the wrong magnetic order, or give one to a crystal that really has none."], "caution": "Some of these results are doubtful; see the notes after them.", "values": {"spontaneous_polarisation_μC_per_cm2": null, "switching_barrier_upper_bound_meV_per_atom": null, "polar_well_depth_upper_bound_meV_per_atom": null, "ideal_switching_field_upper_bound_MV_per_cm": null, "reference_energy_above_the_crystal_meV_per_atom": null, "reference_structure": {"space_group": "C2/c", "cell": {"a": 7.337, "b": 9.272, "c": 9.278, "beta": 96.31}, "sites": [["Zn", "8f", 0.0712, 0.1401, 0.0319], ["Cr", "4e", 0, 0.6594, 0.25], ["Cr", "8f", 0.1925, 0.3742, 0.2691], ["O", "8f", 0.0406, 0.301, 0.3792], ["O", "8f", 0.128, 0.0509, 0.6088], ["O", "8f", 0.1375, 0.4583, 0.664], ["O", "8f", 0.1746, 0.2361, 0.8583]]}}, "structure": {"cell": {"a": 5.782, "c": 9.327}, "sites": [["Zn", "2b", "1/3", "2/3", 0], ["Zn", "2b", "1/3", "2/3", 0.3973], ["Cr", "6c", 0.1626, 0.8374, 0.6811], ["O", "2a", 0, 0, 0.0719], ["O", "2b", "1/3", "2/3", 0.7913], ["O", "6c", 0.1623, 0.8377, 0.2759], ["O", "6c", 0.4813, 0.5187, 0.5617]], "relaxed_in": "r²SCAN+U (U = 1 eV on Cr)", "starting_structure": "a calculated one from the Materials Project"}, "ground_state": {"method": "r²SCAN+U", "program": "dft", "energy_above_hull_meV_per_atom": 71, "magnetic_order": "ferromagnetic"}, "notes_on_the_results": {"notes": ["Those differ slightly, which adds to the error of any difference between the runs, and can by itself fail a check.", "No polarisation or barrier is given. The reference is a non-polar structure halfway to the reversed crystal, but the moments change on the way to it. Each atom is taken straight to a nearby place of its kind in the reversed copy, so routes on which a group turns far, and most on which layers slide, aren't tried.", "Relaxed with its symmetry held, the reference came out 256 meV per atom above the crystal. It is given with its own axes, origin and order of sites.", "Another reference, in space group P6_3/mmc, lies 852 meV per atom above the crystal. It gives no polarisation, since it came out with no gap, or one under 0.15 eV, which in a magnet may be a failing of the calculation.", "With a U this crystal's electrons have several states, which weren't searched again in the reference. That could therefore lie lower, so its energy, the well's depth and the field aren't given as values. Where a reference slides back into the crystal, it is relaxed again from a symmetric filling of the orbitals, which can leave it tens of meV per atom too high.", "The remaining notes are on the crystal's structure and ground state.", "In our tests on oxides of tetravalent or pentavalent Cr, so narrow a gap in r²SCAN with a U was typically a quarter of HSE06's. So it may be several times too narrow, though the only one that we could set against measurement was too wide."]}, "run_times": {"this_property": ["r²SCAN+U relaxation, 8 runs (26 atoms, spin-polarised): from 18 s (100 k-points, 2 steps) to 2.8 min (75 k-points, 17 steps) on 16 vCPUs (AMD EPYC), summing to 7.1 min.", "r²SCAN+U single point, 2 runs (26 atoms, spin-polarised): 15 s (196 k-points) and 44 s (120 k-points) on 16 vCPUs (AMD EPYC).", "r²SCAN+U single point with band energies, 2 runs (26 atoms, 120 k-points, spin-polarised): 53 s (bands at 31 k-points) and 2.3 min (bands at 137 k-points) on 16 vCPUs (AMD EPYC).", "r²SCAN+U single point with Berry-phase polarisation, 7 runs (26 atoms, 75 k-points, spin-polarised): 2.1 to 3.2 min each on 16 vCPUs (AMD EPYC), summing to 18 min.", "r²SCAN+U single point with Berry-phase polarisation (26 atoms, 75 k-points, spin-polarised): 24 s on 4 vCPUs (AMD EPYC).", "Together these used 7.7 vCPU-hours."]}}